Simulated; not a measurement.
{"material": "amorphous Ga₂O₃ on GaSb", "family": "amorphous insulators on silicon, germanium and other cubic channels", "design": {"channel": "GaSb", "host": "Ga", "guest": null, "share": 0.3, "nitrogen": 0}, "what": "band alignment of amorphous Ga₂O₃ and GaSb(001), as the mean of 10 stacks", "method": "A stack is periodic, with two abrupt interfaces on GaSb(001), and has no native oxide, interlayer, hydrogen or fixed charge. Both of the channel's faces end in Ga. The insulator has just enough extra anions to take the electrons of the faces' cut bonds. The insulator was melted and quenched between the faces by the learned potential PET-MAD, with every mass set to 25 u, under restraints that keep the channel whole, its back bonds free of anions, the anions apart and the film unpolarised. Then r²SCAN relaxed it for up to about eight steps at one k-point, with the channel's inner planes held, and lined up the two sides by the potentials at their atoms. The insulator's edges are medians over 6 cells of the glass alone, which PET-MAD quenched and r²SCAN relaxed. They are from PBE0 with 1/ε∞ of exact exchange, in one snapshot of PET-MAD's zero-point and 300 K vibrations. The channel's edges are HSE06's at r²SCAN's lattice, with the valence edge raised as spin–orbit coupling raises r²SCAN's. The code is our DFT code, but for the channel's lattice and spin–orbit shift and the glass's ε∞, which are VASP's. The optical permittivity is from r²SCAN in VASP.", "check_against_measurements": {"summary": "This method failed its check, against internal photoemission from one group on 12 channels and photoemission from seven groups on silicon. Between channels, a change in the insulator's conduction edge over the channel's valence edge was 0.68 eV off (root mean square), where 0.5 was allowed and predicting no change gives 0.70. A change of insulator was 0.69 eV off for electrons, against 0.64, and 0.87 for holes, against 0.92. Without silica, both were about twice as far off as predicting no change. Against internal photoemission, the conduction edges of insulators other than silica lay 0.5 eV too low on silicon, on average, and 0.5 eV too high on germanium. Barriers for holes were 0.7 eV too high on average, and Al₂O₃'s and HfO₂'s on silicon 0.9 to 2.3 eV too high. Nine of the alloy channels weren't compared, SiGe among them. The channel's gap, which the barrier for electrons subtracts, is unchecked, as are the density, the permittivity and the bonds.", "properties": {}}, "caveats": ["The potential feels no long-range field, and it sets where the ions near the interface end up, and so the interface's dipole. Melting eight pairs again in r²SCAN moved their mean barriers by up to 0.7 eV, and the standard errors leave that out.", "A stack has a gap if r²SCAN gives it over 0.3 eV at its one k-point. The others are averaged in, and the mean is unsound if they are the majority.", "By our own rule, a cell is partly crystallised if its cations' strongest Bragg peak is over half a perfect crystal's. Glassy ones have 0.15 to 0.4 of it, and some lie between.", "The hybrid's gaps of these glasses can miss those of real films by about 2 eV either way. Silica's is 9.9 eV against a measured 8.9 (Afanas'ev and Stesmans, 2000)."], "percent_of_stacks_with_a_gap": 70.0, "channel_gap_ev": 0.516, "values": {"electron_barrier_ev": -0.024, "hole_barrier_ev": 4.194, "insulator_gap_ev": 4.686, "density_g_cm3": 4.987, "optical_permittivity": 3.396}, "standard_errors_of_sampling": {"electron_barrier_ev": 0.102, "hole_barrier_ev": 0.085, "insulator_gap_ev": 0.081, "density_g_cm3": 0.094, "optical_permittivity": 0.054}, "standard_deviation_between_stacks_ev": 0.259, "with_the_glass_edges_from": {"r2scan": {"electron_barrier_ev": -0.782, "hole_barrier_ev": 2.838}, "hse06": {"electron_barrier_ev": -0.431, "hole_barrier_ev": 3.642}, "dielectric_dependent_pbe0_at_rest": {"electron_barrier_ev": 0.047, "hole_barrier_ev": 4.347}}, "partly_crystallised_but_counted_with_the_rest": {"stacks": "0 of 10", "cells_of_the_glass": "0 of 6"}, "definitions": "The barrier for holes is the channel's valence edge less the insulator's, and that for electrons is the insulator's conduction edge less the channel's. By our own rule, the glass's valence edge passes over one filled level for every 20 anions, which in oxides usually puts it 0.2 to 0.7 eV under the highest, and with nitrogen can put it further. Its conduction edge passes over up to as many empty levels that are spread over fewer than ten atoms.", "run_times": ["r²SCAN and HSE06 on the channel's crystal in our DFT code (8 atoms): 64 s on 16 vCPUs (AMD EPYC).", "melt, quench and vibrations of the glass with PET-MAD, 6 runs (125 atoms): 2,142 to 2,286 s each on 4 vCPUs (AMD EPYC).", "r²SCAN relaxation of the glass in our DFT code, 6 runs (125 atoms): 135 to 645 s each on 16 vCPUs (AMD EPYC, Intel Xeon).", "levels of the glass in our DFT code, once with HSE06 and twice with dielectric-dependent PBE0, 6 runs (125 atoms): 434 to 827 s each on 16 vCPUs (AMD EPYC).", "melt and quench of the insulator on the channel with PET-MAD, 10 runs (285 atoms): 705 to 1,289 s each on 16 vCPUs (AMD EPYC, Intel Xeon).", "r²SCAN relaxation of the stack in our DFT code, 10 runs (285 atoms): 367 to 1,339 s each on 16 vCPUs (AMD EPYC, Intel Xeon)."]}